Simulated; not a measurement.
{"formula": "Rh2In2Ga", "space_group": "P4/mbm", "property": "relaxed structure and formation energy", "method": {"name": "r²SCAN", "program": "dft", "known_error": "On alloys and other crystals with few anions or none in our tests, it missed measured formation enthalpies by 0.05 eV per atom and volumes by 1.5% on average. Its competing phases and elements may have used any of our builds. Put on one zero, their energies agreed within 0.13 meV per atom in nine of ten, but about one magnetic run in fifty ended in another state."}, "notes": ["A learned potential took the relaxation's first steps, and DFT finished it. No distortion of lower symmetry was looked for, except any that an order of spins or orbitals brings, so the crystal may be unstable against one.", "The hull is built from a list of measured and predicted phases of these elements, in the same method. Most of those were relaxed by a learned potential and then loosely by DFT, which in a few left the potential's cell as it was.", "In our tests the cohesive energies of 22 transition metals missed by 0.4 eV per atom on average, and a compound carries its elements' errors in proportion.", "The states at the Fermi level are averaged over about 0.1 eV.", "The formation energy is relative to fcc Rh, tetragonal In and α-Ga.", "Our list of phases has no other structure of this formula, so none was compared."], "values": {"formation_energy_eV_per_atom": -0.489, "energy_above_hull_meV_per_atom": 68, "cohesive_energy_eV_per_atom": 4.19, "band_gap_eV": 0.0, "states_at_fermi_level_per_eV_per_atom": 0.51, "unenhanced_sommerfeld_coefficient_mJ_per_K2_per_mol_of_atoms": 1.19, "density_g_per_cm3": 9.63, "volume_Å3_per_atom": 17.43, "magnetic_order": "none", "dimensions_of_bonding": 3, "is_polar": false, "nearest_neighbours_Å": {"Rh–Ga": 2.47, "Rh–In": 2.69}, "neighbours": {"Rh": "2 Ga at 2.47 Å, 6 In (2 at 2.69 and 4 at 2.89 Å) and 1 Rh at 2.83 Å", "In": "6 Rh (2 at 2.69 and 4 at 2.89 Å), 1 In at 2.90 Å and 4 Ga at 3.20 Å", "Ga": "4 Rh at 2.47 Å and 8 In at 3.20 Å [distorted cuboctahedron]"}, "lowest_mixture_of_other_formulas": [{"formula": "Rh5InGa4", "space_group": "P4/mmm", "share_of_atoms": 0.5, "formation_energy_eV_per_atom": -0.693, "structure_is_from": "OQMD"}, {"formula": "RhIn3", "space_group": "P4_2/mnm", "share_of_atoms": 0.378, "formation_energy_eV_per_atom": -0.392, "structure_is_from": "the Materials Project"}, {"formula": "Rh5In6", "space_group": "P-3m1", "share_of_atoms": 0.122, "formation_energy_eV_per_atom": -0.512, "structure_is_from": "our own calculations"}], "energy_above_that_mixture_meV_per_atom": 68}, "structure": {"cell": {"a": 6.511, "c": 4.111}, "sites": [["Rh", "4g", 0.1538, 0.6538, 0], ["In", "4h", 0.3427, 0.8427, 0.5], ["Ga", "2a", 0, 0, 0]], "relaxed_in": "r²SCAN", "before_relaxation": {"source": "a calculated one from the Alexandria database", "space_group": "P4/mbm", "cell": {"a": 6.601, "c": 4.117}, "sites": [["Rh", "4g", 0.1536, 0.6536, 0], ["In", "4h", 0.3431, 0.8431, 0.5], ["Ga", "2a", 0, 0, 0]]}}, "notes_on_the_results": {"notes": ["No lower state came from starting with parallel or opposed spins."]}, "run_times": {"relaxation_and_ground_state": ["The learned potential PET-MAD, first guess at the structure, which DFT may not use (10 atoms): 17 s on 4 vCPUs (AMD EPYC).", "r²SCAN single point, 11 runs: from 8 s (10 atoms, 180 k-points, light settings) to 39 s (10 atoms, 180 k-points, spin-polarised, light settings) on 4 vCPUs (Intel Xeon), summing to 3.8 min.", "r²SCAN single point (20 atoms, 96 k-points, spin-polarised, light settings): 15 s on 16 vCPUs (Intel Xeon).", "r²SCAN relaxation (10 atoms, 216 k-points, 5 steps): 20 s on 4 vCPUs (Intel Xeon).", "r²SCAN relaxation (10 atoms, 504 k-points, 5 steps): 16 s on 16 vCPUs (Intel Xeon).", "r²SCAN single point with band energies (10 atoms, 250 k-points, bands at 138 k-points): 12 s on 16 vCPUs (Intel Xeon).", "Together these used 29 vCPU-minutes."]}}